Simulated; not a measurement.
{"title": "The residual resistivity of Mo (bcc) with H between the sites, 12.0 for each 100 of all its sites", "composition, at.%": {"Mo": 89.3, "H": 10.7}, "the perfect crystal": "Mo (bcc), Im-3m (229)", "series": ["The residual resistivity of Mo (bcc) with H between the sites", "The residual resistivity of Mo (bcc) with defects, about 12 for each 100 of all the crystal's sites", "The residual resistivity of conductors with H between the sites, about 12 for each 100 of all the crystal's sites"], "method": "The Kubo–Greenwood formula, summed by our own script on the levels and velocities of plane-wave PAW DFT in VASP 6.6.1, in r²SCAN, PBEsol and LDA, all on structures that PBEsol relaxed at 400 eV on 2×2×2 k-points. Each method has one self-consistent run on each cell, on 8 other inequivalent k-points, at 400 eV, with a Gaussian smearing of 0.1 eV and the PBE PAW datasets H and Mo. The runs have no spin, and no moments were tried. A periodic cell conducts perfectly by itself, so each one's conductivity, as a mean over directions, was summed with an added scattering rate η of 0.1 to 0.5 eV (a Lorentzian's half width), and fitted to 1/(ρ + aη) + cη. The result is the cells' mean ρ, and the extrapolation is our own. The atoms are at rest, so it leaves out phonons, as well as grain boundaries, surfaces, spin–orbit coupling and localisation beyond the cell.", "structures found by": "Three supercells of different shapes each had 200 Mo sites. In each, 24 H atoms were put at random, but at least 2.1 Å apart, on images of one place. That place is the lowest that the learned potential PET-MAD found for a lone one, by relaxing it from 3 holes and points between neighbours. Each cell was shaken and relaxed on PET-MAD, and PBEsol then relaxed its atoms and its cell. The disorder is frozen in, and wasn't annealed. We didn't calculate whether the crystal would hold so much, or would hold it in this form, so a real film may instead have other defects, clusters or a second phase.", "our tests": "We compared about 680 of our results with about 3 defects for each 100 sites, in PBEsol, with the dilute limit by another method and program, which they needn't match exactly. In hosts with ample carriers, about 530 defects with no spin gave a median of 0.99 times that limit, with four fifths between 0.78 and 1.22 times, and all between 0.3 and 2.5. Another 70 weak scatterers, whose limit is under 5 µΩ·cm, gave 0.8 to 2.3 times, and 34 that were run with spin 0.2 to 1.9. In semimetals and other hosts with few carriers, 46 gave 0.1 to 3.3 times. That leaves out the cases that we call unresolved and ten whose guests lay in another place, and no larger amount was compared. The functionals share these errors, so their spread is no bound on them.", "lab check": "This method narrowly passed its lab check on crystals. r²SCAN (or PBEsol, for three with moments) was off by a factor of 1.32 on average, where our limit for passing is 1.35, against the measured residual resistivities of 21 crystals with 2 to 26% of vacancies or solutes. It gave 0.6 to 1.3 times the measured value, but 3.5 times for one nitride whose perfect crystal is unstable. It put in the right order all ten pairs that differ only in amount, and whose measured values differ by over 20%. None had interstitials or exchanged atoms, and none was of NiAl, TiN, Ru, Mo, Rh or Ir.", "results": {"r²SCAN": {"the residual resistivity, in µΩ·cm": 9.7, "the same from each cell alone, µΩ·cm": [10.8, 9.1, 9.2], "the same from η of 0.2 to 0.6 eV, µΩ·cm": 10.4, "the same for the perfect crystal, which should give zero, µΩ·cm": 0.1, "states at the Fermi level, per eV and atom": 0.63, "the perfect crystal's states there": 0.52}, "PBEsol": {"the residual resistivity, in µΩ·cm": 9.6, "the same from each cell alone, µΩ·cm": [10.7, 9.1, 9.0], "the same from η of 0.2 to 0.6 eV, µΩ·cm": 10.4, "the same for the perfect crystal, which should give zero, µΩ·cm": 0.1, "states at the Fermi level, per eV and atom": 0.69, "the perfect crystal's states there": 0.57}, "LDA": {"the residual resistivity, in µΩ·cm": 9.5, "the same from each cell alone, µΩ·cm": [10.5, 9.1, 9.0], "the same from η of 0.2 to 0.6 eV, µΩ·cm": 10.2, "the same for the perfect crystal, which should give zero, µΩ·cm": 0.1, "states at the Fermi level, per eV and atom": 0.7, "the perfect crystal's states there": 0.57}}, "the methods' range, as % of their mean": 2, "the resistivity over the number of defects for each 100 of all the sites, µΩ·cm": {"r²SCAN": 0.81, "PBEsol": 0.8, "LDA": 0.79}, "each element's rough share of the states at the Fermi level within the atoms' spheres, in r²SCAN, %": {"Mo": 100, "H": 0}, "the relaxed cells, in PBEsol": {"density, g/cm³": 10.2, "the perfect crystal's density, g/cm³": 10.5, "swelling over the perfect crystal with as many sites, % by volume (unsure by 0.5 points or more)": 2.4, "a guest's mean number of host atoms within 1.25 times its distance from the second nearest": {"Mo": 4.0}, "the largest principal strain of any cell against the perfect crystal, at equal volumes, % (unsure by up to 2 points)": 0.2, "rms move of the atoms from their sites, Å": 0.06, "shortest and typical distance from an atom of the first element to the nearest of the second, Å": {"H–H": [2.16, 2.92], "H–Mo": [1.81, 1.83], "Mo–Mo": [2.57, 2.66]}}, "the first cell": {"vectors, Å": [[-3.162, -6.298, -12.589], [3.155, -12.572, 6.284], [-14.163, -1.569, 4.702]], "atoms, Å": [["H", -11.01, -18.9, -0.75], ["H", -1.55, -9.42, 2.33], ["H", -11.01, -10.21, -3.18], ["H", -7.86, -2.38, 3.13], ["H", -7.85, -10.17, 3.12], ["H", -11.02, -16.45, -3.2], ["H", -11.0, -7.03, -0.03], ["H", -12.59, -14.14, -2.39], ["H", -6.26, -11.01, 0.73], ["H", -7.89, -11.78, -3.16], ["H", -9.42, -11.81, -1.63], ["H", -6.29, -17.26, -2.33], ["H", -2.37, -4.72, -3.14], ["H", -14.18, -13.31, -0.03], ["H", -12.58, -1.58, 3.94], ["H", -1.59, -13.39, -3.16], ["H", -2.37, -6.29, -7.86], ["H", -9.43, -7.84, 2.29], ["H", -11.83, -15.71, 4.71], ["H", -12.6, -11.0, 2.32], ["H", -0.03, -7.86, 2.38], ["H", -12.61, -13.4, -4.73], ["H", -3.14, -13.42, 7.82], ["H", -8.79, -18.87, -1.6], ["Mo", -9.47, -18.87, -3.32], ["Mo", -7.88, -17.29, -4.77], ["Mo", -6.3, -15.72, -6.32], ["Mo", -6.27, -18.89, -3.15], ["Mo", -4.71, -17.29, -4.74], ["Mo", -3.17, -15.74, -6.3], ["Mo", -1.61, -14.18, -7.87], ["Mo", -1.61, -17.31, -4.72], ["Mo", -14.28, -14.19, -4.77], ["Mo", -12.61, -12.56, -6.38], ["Mo", -14.18, -17.32, -1.6], ["Mo", -12.71, -15.78, -3.23], ["Mo", -10.95, -14.21, -4.79], ["Mo", -9.44, -12.59, -6.35], ["Mo", -7.86, -11.01, -7.89], ["Mo", -6.29, -9.45, -9.45], ["Mo", -4.75, -7.89, -11.01], ["Mo", -12.69, -18.86, 0.03], ["Mo", -11.02, -17.25, -1.55], ["Mo", -9.34, -15.71, -3.19], ["Mo", -7.85, -14.16, -4.79], ["Mo", -6.3, -12.58, -6.32], ["Mo", -4.73, -11.0, -7.87], ["Mo", -3.17, -9.44, -9.44], ["Mo", -7.93, -17.23, -1.53], ["Mo", -6.28, -15.65, -3.22], ["Mo", -4.72, -14.15, -4.76], ["Mo", -3.18, -12.58, -6.3], ["Mo", -1.59, -11.0, -7.87], ["Mo", -4.63, -17.29, -1.54], ["Mo", -3.16, -15.74, -3.16], ["Mo", -1.61, -14.22, -4.8], ["Mo", -0.02, -15.74, -3.15], ["Mo", -15.76, -9.46, -6.3], ["Mo", -14.09, -7.94, -7.89], ["Mo", -14.19, -11.01, -4.76], ["Mo", -12.6, -9.45, -6.3], ["Mo", -10.99, -7.89, -7.8], ["Mo", -14.27, -14.19, -1.63], ["Mo", -12.61, -12.46, -3.14], ["Mo", -11.01, -11.02, -4.83], ["Mo", -9.43, -9.44, -6.32], ["Mo", -7.87, -7.86, -7.87], ["Mo", -6.31, -6.3, -9.44], ["Mo", -12.6, -15.75, -0.02], ["Mo", -10.96, -14.18, -1.53], ["Mo", -9.5, -12.68, -3.26], ["Mo", -7.86, -10.96, -4.82], ["Mo", -6.3, -9.43, -6.32], ["Mo", -4.75, -7.88, -7.88], ["Mo", -3.22, -6.31, -9.48], ["Mo", -11.01, -17.27, 1.58], ["Mo", -9.43, -15.73, 0.02], ["Mo", -7.85, -14.17, -1.58], ["Mo", -6.24, -12.61, -3.18], ["Mo", -4.75, -10.99, -4.74], ["Mo", -3.18, -9.43, -6.3], ["Mo", -15.72, -9.5, -3.17], ["Mo", -7.84, -17.28, 1.58], ["Mo", -6.28, -15.72, 0.0], ["Mo", -4.7, -14.17, -1.59], ["Mo", -3.22, -12.54, -3.16], ["Mo", -1.69, -10.96, -4.74], ["Mo", -3.14, -15.72, 0.01], ["Mo", -1.58, -14.19, -1.5], ["Mo", 0.05, -12.57, -3.09], ["Mo", -0.01, -15.74, 0.01], ["Mo", -14.18, -7.88, -4.73], ["Mo", -12.55, -6.3, -6.12], ["Mo", -14.19, -11.0, -1.58], ["Mo", -12.67, -9.39, -3.18], ["Mo", -11.0, -7.87, -4.73], ["Mo", -9.42, -6.29, -6.26], ["Mo", -12.5, -12.55, -0.01], ["Mo", -11.06, -10.99, -1.51], ["Mo", -9.37, -9.37, -3.18], ["Mo", -7.86, -7.84, -4.74], ["Mo", -6.3, -6.29, -6.29], ["Mo", -4.73, -4.72, -7.86], ["Mo", -12.63, -15.73, 3.06], ["Mo", -11.0, -14.15, 1.57], ["Mo", -9.41, -12.64, 0.04], ["Mo", -7.81, -10.9, -1.53], ["Mo", -6.27, -9.41, -3.18], ["Mo", -4.75, -7.87, -4.73], ["Mo", -3.2, -6.3, -6.22], ["Mo", -9.42, -15.72, 3.13], ["Mo", -7.85, -14.16, 1.58], ["Mo", -6.27, -12.67, -0.06], ["Mo", -4.72, -10.99, -1.59], ["Mo", -3.17, -9.43, -3.15], ["Mo", -1.61, -7.85, -4.73], ["Mo", -6.29, -15.72, 3.12], ["Mo", -4.71, -14.15, 1.56], ["Mo", -3.15, -12.59, -0.02], ["Mo", -1.59, -11.0, -1.57], ["Mo", -0.1, -9.42, -3.16], ["Mo", -1.59, -14.15, 1.57], ["Mo", -0.01, -12.59, 0.01], ["Mo", 1.53, -14.15, 1.64], ["Mo", -15.71, -6.22, -3.16], ["Mo", -14.17, -7.87, -1.59], ["Mo", -12.58, -6.29, -3.13], ["Mo", -12.64, -9.42, -0.03], ["Mo", -11.02, -7.88, -1.65], ["Mo", -9.44, -6.28, -3.15], ["Mo", -7.86, -4.71, -4.72], ["Mo", -12.59, -12.64, 3.17], ["Mo", -10.95, -11.01, 1.52], ["Mo", -9.42, -9.4, -0.01], ["Mo", -7.86, -7.82, -1.61], ["Mo", -6.3, -6.28, -3.16], ["Mo", -4.74, -4.71, -4.72], ["Mo", -10.96, -14.1, 4.71], ["Mo", -9.44, -12.6, 3.14], ["Mo", -7.91, -11.03, 1.51], ["Mo", -6.26, -9.33, -0.05], ["Mo", -4.72, -7.84, -1.59], ["Mo", -3.2, -6.36, -3.15], ["Mo", -1.56, -4.71, -4.78], ["Mo", -9.43, -15.72, 6.28], ["Mo", -7.86, -14.16, 4.7], ["Mo", -6.27, -12.59, 3.12], ["Mo", -4.64, -11.0, 1.59], ["Mo", -3.16, -9.43, -0.04], ["Mo", -1.58, -7.86, -1.59], ["Mo", -4.72, -14.15, 4.69], ["Mo", -3.14, -12.58, 3.13], ["Mo", -1.58, -11.08, 1.52], ["Mo", 0.0, -9.46, -0.01], ["Mo", -1.58, -14.14, 4.71], ["Mo", -0.01, -12.58, 3.16], ["Mo", 1.57, -11.02, 1.57], ["Mo", -14.12, -4.76, -1.59], ["Mo", -14.19, -7.88, 1.56], ["Mo", -12.67, -6.25, -0.01], ["Mo", -11.01, -4.71, -1.6], ["Mo", -12.61, -9.38, 3.17], ["Mo", -11.12, -7.9, 1.59], ["Mo", -9.35, -6.23, -0.03], ["Mo", -7.86, -4.7, -1.6], ["Mo", -6.3, -3.14, -3.15], ["Mo", -11.01, -11.02, 4.71], ["Mo", -9.53, -9.45, 3.19], ["Mo", -7.77, -7.84, 1.51], ["Mo", -6.27, -6.26, -0.03], ["Mo", -4.74, -4.7, -1.57], ["Mo", -3.2, -3.08, -3.13], ["Mo", -11.03, -14.15, 7.84], ["Mo", -9.45, -12.59, 6.27], ["Mo", -7.85, -11.05, 4.75], ["Mo", -6.2, -9.38, 3.14], ["Mo", -4.69, -7.83, 1.55], ["Mo", -3.16, -6.27, -0.02], ["Mo", -1.54, -4.72, -1.51], ["Mo", -7.88, -14.17, 7.81], ["Mo", -6.29, -12.58, 6.22], ["Mo", -4.72, -11.0, 4.7], ["Mo", -3.18, -9.42, 3.18], ["Mo", -1.64, -7.79, 1.48], ["Mo", 0.0, -6.26, 0.0], ["Mo", -3.14, -12.53, 6.2], ["Mo", -1.57, -11.01, 4.72], ["Mo", 0.06, -9.51, 3.22], ["Mo", 0.0, -12.58, 6.29], ["Mo", 1.58, -11.02, 4.73], ["Mo", -14.18, -4.71, 1.57], ["Mo", -12.6, -6.28, 3.14], ["Mo", -11.03, -4.73, 1.55], ["Mo", -9.46, -3.15, -0.04], ["Mo", -12.55, -9.44, 6.23], ["Mo", -11.03, -7.84, 4.72], ["Mo", -9.44, -6.22, 3.16], ["Mo", -7.85, -4.72, 1.54], ["Mo", -6.29, -3.15, -0.03], ["Mo", -11.03, -11.02, 7.82], ["Mo", -9.45, -9.44, 6.25], ["Mo", -7.85, -7.85, 4.71], ["Mo", -6.28, -6.27, 3.12], ["Mo", -4.7, -4.72, 1.55], ["Mo", -3.14, -3.15, -0.01], ["Mo", -1.58, -1.58, -1.55], ["Mo", -9.46, -12.52, 9.37], ["Mo", -7.87, -11.05, 7.75], ["Mo", -6.27, -9.44, 6.25], ["Mo", -4.7, -7.84, 4.7], ["Mo", -3.15, -6.28, 3.14], ["Mo", -1.57, -4.71, 1.57], ["Mo", 0.0, -3.14, 0.02], ["Mo", -1.58, -7.84, 4.72], ["Mo", -0.01, -6.21, 3.19], ["Mo", -12.61, -3.22, 3.09], ["Mo", -12.59, -6.28, 6.27], ["Mo", -11.03, -4.71, 4.71], ["Mo", -9.52, -3.19, 3.12], ["Mo", -7.96, -1.6, 1.46], ["Mo", -7.85, -4.71, 4.7], ["Mo", -6.2, -3.19, 3.13], ["Mo", -4.63, -1.62, 1.56], ["Mo", -3.24, -6.31, -12.55]]}, "run_times": ["relaxations with the learned potential PET-MAD, and not DFT, 5 runs (55 to 224 atoms): 21 to 64 s each on 4 vCPUs (AMD EPYC).", "PBEsol relaxation, in VASP, 8 runs (200 to 224 atoms): 359 to 1,931 s each on 32 vCPUs (AMD EPYC, Intel Xeon).", "r²SCAN single point with optical matrix elements, in VASP, 6 runs (200 to 224 atoms): 2,181 to 4,647 s each on 32 vCPUs (AMD EPYC, Intel Xeon).", "PBEsol single point with optical matrix elements, in VASP, 6 runs (200 to 224 atoms): 1,168 to 1,878 s each on 32 vCPUs (AMD EPYC, Intel Xeon).", "LDA single point with optical matrix elements, in VASP, 6 runs (200 to 224 atoms): 1,130 to 2,926 s each on 32 vCPUs (AMD EPYC, Intel Xeon)."]}